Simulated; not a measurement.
{"film": "organosilicate glass (SiCOH) with one methyl group to each Si", "gas": "He", "method": "Plane-wave PAW DFT in VASP 6.6.1, at Γ, in fixed periodic cells with one neutral molecule or atom of the gas. The learned potential PET-MAD-S 1.6, with D3, proposed the sites and paths, and chose the optimiser's steps. Any structure here was then relaxed on r²SCAN+rVV10's own forces, with a cutoff of 400 eV and VASP's standard PAW datasets for most non-metals. Those settings also gave the vibrations, and leave multiple bonds such as N₂'s about 1% too long. Energies are single points at those structures, with more accurate datasets and a cutoff of 600 eV, in r²SCAN+rVV10, rev-vdW-DF2, PBE0-D3(BJ) and r²SCAN. The last lacks long-range dispersion, and any of them may prefer another site or path than the first's. Spin is assumed to be absent. Energies have no zero-point or thermal term, unless they say so.", "cells": "The film is modelled by 5 periodic cells, with no surface, which were chosen from 12 for a low energy and a wide gap. Each was built from chosen groups, with no dangling bond, by Wooten, Winer and Weaire's bond switching on our own rough springs, at a chosen 1.3 g/cm³, so its chemistry is assumed, and a deposited film has more defects. The learned potential PET-MAD-S 1.6 then relaxed each, with or without a brief anneal, and kept whichever of 70 or more local disturbances lowered it, and r²SCAN+rVV10 relaxed it to zero stress. This case tried 5 of them, with their atoms relaxed again in VASP.", "check_against_measurements": "This case has no verdict of its own. r²SCAN+rVV10's medians, with zero-point energy, were compared with measurements by marks that were set beforehand. Plain, melt-quenched amorphous SiO₂ passes, against silica glass. For He, Ne, H₂, O₂, Ar and N₂ the barriers to diffusion are off by 0.11 eV (14%) on average, and the permeabilities, at 200 to 1,000 °C, by a factor of 5. With Kr too, the permeabilities' activation energies are off by 0.16 eV (19%). Ar's barriers are too high, and O₂'s and N₂'s too low. SiO₂ of ordinary density that was built by bond switching is too open: its permeabilities are about 30 times too high, and their activation energies just miss their mark of 25%. A looser set of four barriers to diffusion, whose real films may differ from these cells, is off by 44%, and misses its mark of 35%. He's in amorphous ZrSiO₄ is within 1%, and water's is too low by under 10% in SiO₂ and by about a quarter in porous SiCOH, but H₂'s in hydrogenated carbon is six times too high. Against membranes that probably have pores or defects, with no mark, the activation energies of He and H₂ in SiC:H are six to eight times too high, and in the most methylated SiCOH, He's is about 20% too high and CO₂'s a third of the measured one. So a deposited film may pass a gas far more easily than these cells do.", "known_errors": "These are of the barrier to permeation in r²SCAN+rVV10, with percentages of the values' mean size. A case's cells scatter by 0.42 eV (37%) on average, as a standard deviation, so a median of five is itself rough. In cells of 22 films, nearly all of light elements, eight k-points or single points in a second code (our DFT code) each moved it by under 0.01 eV (under 1%) on average. Relaxing at the final settings moved it by 0.02 eV (1%), mostly through one cell that fell by a fifth. In the learned potential, eight copies of the cell with one molecule lowered it by 0.04 eV (3%) on average, and by up to 0.12 eV, in the 20 that converged. A harder search from another seed gave the same value, to 0.03 eV, in 24 of 28 cells, a lower one in two, a higher one in one, and no path in one. ", "film_alone": {"atoms_in_a_cell": {"Si": 22, "C": 22, "O": 33, "H": 66}, "density_g_per_cm3": 1.49, "median_gap_at_Γ_eV": {"r²SCAN+rVV10": 5.89, "rev-vdW-DF2": 5.12, "PBE0-D3(BJ)": 7.6, "r²SCAN": 6.04}}, "definitions": "A cell's path is the lowest that was found on which the gas can go on without end, in any one direction, through the periodic film. A window is a narrow place between two voids, and a top is a maximum of the energy along a path. The barrier to permeation is the highest top's energy minus the free gas's, and is negative where the whole path lies below that. The barrier to diffusion is that top's energy minus the cell's lowest site's, for a gas that has come to equilibrium among the sites. The gas has to stay whole, with no new covalent bond, though it may bind to a metal's ion, and H₂O, NH₃, HF and H₂ to any cation. Nothing here includes pinholes, cracks, grain boundaries, pores wider than a cell or transport after a reaction, any of which can carry far more in a real film. The potential searched the windows, dropping any hop in which the gas reacts, and it alone shows that a path joins up. DFT converged those of its tops that could be the highest, and their rivals, and then relaxed to both sides of the highest. A ring is a loop of the film's bonds at that top. The gas is followed in straight lines from the top to the minima on both sides, and may cross the smallest ring well before or after the top, which counts only if that ring is still whole. A larger ring is also named if one was found around the gas at the top. A top's lowest vibration is taken for the one along the path, and is left out. The gas's vibrations are harmonic, with the film held. One whose force constant is negative or under 0.05 eV/Å² is listed as soft, and is raised to that wherever it's used. The film's strain energy is that of its atoms as they stand, with the gas taken away, minus the relaxed film's. Two of the film's atoms count as bonded up to 0.33 Å beyond their covalent radii's sum, but not a metal to a metal, Si or Ge, nor two cations that only share an edge. A bond is listed as broken or made only if their distance also changes by more than 0.5 Å.", "cells_with_a_value": 5, "median_barrier_to_permeation_eV": {"r²SCAN+rVV10": 0.18, "rev-vdW-DF2": 0.2, "PBE0-D3(BJ)": 0.19, "r²SCAN": 0.23}, "methods_with_dispersion_agree_on_that": {"on_the_sign": true, "spread_eV": 0.02, "as_a_percent_of_r²SCAN+rVV10's": 11}, "median_barrier_to_diffusion_eV": {"r²SCAN+rVV10": 0.21, "rev-vdW-DF2": 0.25, "PBE0-D3(BJ)": 0.23, "r²SCAN": 0.23}, "r²SCAN+rVV10's_medians_with_the_gas's_zero-point_energy_eV": {"permeation": 0.22, "diffusion": 0.23}, "rough_permeability": {"about": "By transition-state theory at each cell's highest top alone: (kT/h) × (q_top/q_gas) × exp(−E/kT) × L²/(3V) ÷ RT. E is the barrier to permeation with no zero-point energy, L the path's repeat and V the cell's volume. q_top is the partition function of the gas's vibrations there, less the lowest, and q_gas the free ideal gas's in a unit volume, both from the bottoms of their wells. Every method takes r²SCAN+rVV10's vibrations. For a dilute gas, the flux through a film is this times the difference in pressure, divided by the thickness. It leaves out other paths and tops, tunnelling, the film's own motion and any change in the film on heating. It's therefore uncertain by a power of ten at best, and by many where the barrier is high, the film is cold or the cells differ.", "median_log10_of_mol_per_m_s_Pa": {"25 °C": {"r²SCAN+rVV10": -16.4, "rev-vdW-DF2": -16.6, "PBE0-D3(BJ)": -16.5, "r²SCAN": -17.2}, "200 °C": {"r²SCAN+rVV10": -15.1, "rev-vdW-DF2": -15.2, "PBE0-D3(BJ)": -15.1, "r²SCAN": -15.6}, "400 °C": {"r²SCAN+rVV10": -14.4, "rev-vdW-DF2": -14.5, "PBE0-D3(BJ)": -14.4, "r²SCAN": -14.8}}, "r²SCAN+rVV10's_in_each_cell": {"25 °C": [-14.5, -17.3, -16.4, -14.0, -16.4], "200 °C": [-13.8, -15.7, -15.1, -13.4, -15.1], "400 °C": [-13.5, -14.8, -14.5, -13.1, -14.4]}}, "by_cell": {"cell 1": {"search": "The potential tried 74 windows and relaxed 36 hops among 37 sites, in 9,700 force calls. The path repeats after 12.0 Å. DFT was run at 6 of its 6 tops, and at 1 of rival paths. It found a dip beside the highest, and so searched on beyond that.", "highest_top": {"energy_above_the_free_gas_eV": {"r²SCAN+rVV10": 0.09, "rev-vdW-DF2": 0.09, "PBE0-D3(BJ)": 0.07, "r²SCAN": 0.13}, "r²SCAN+rVV10": {"it_is": "the highest of a few structures that were relaxed across the path, as no saddle converged near the proposed one", "zero-point_energy_above_the_free_gas's_eV": 0.02, "gas's_wavenumbers_per_cm": [170, 210], "nearest_contacts_Å": "He···H 2.29, He···H 2.29, He···H 2.44, He···H 2.49, He···H 2.52, He···H 2.69", "gas's_Bader_charge": -0.02, "from_its_centre_to_the_untouched_film's_nearest_atom_Å": 1.64, "film's_largest_move_Å": "H 1.03", "film's_strain_energy_eV": 0.07, "film's_bonds_changed": "none", "film's_atoms_within_4_Å_of_that_centre": "H 1.35 0.91 1.60; H 1.93 -0.57 -1.10; H -2.20 0.07 -1.06; H -1.96 0.71 1.37; H -1.53 -1.99 -0.23; H -0.63 1.69 1.99; H -1.42 1.42 -1.88; H 1.27 -2.19 -1.39; C -2.13 0.61 -2.01; C 1.98 -1.44 -1.76; H -0.31 -1.08 2.86; C -1.70 1.48 2.09; H 1.05 2.15 -2.05; C 2.13 1.66 1.78; H -0.38 -3.24 0.28; C -1.44 -2.94 0.30; H 1.81 2.61 1.35; H -1.72 -2.80 1.35; O -0.01 -0.53 -3.54; H -1.88 1.07 3.09; Si -1.62 -0.51 -3.38; H 2.99 -1.85 -1.65; H 1.01 -2.25 3.00; C 0.40 -1.54 3.56; H -3.55 -1.45 0.88; Si 1.55 -0.99 -3.49; H -3.11 1.05 -2.20; O 3.74 1.29 -0.56"}}, "barrier_to_diffusion_eV": {"r²SCAN+rVV10": 0.13, "rev-vdW-DF2": 0.15, "PBE0-D3(BJ)": 0.12, "r²SCAN": 0.13}, "the_step_across_that_top_in_r²SCAN+rVV10": {"gas's_move_Å": 1.6, "film's_largest_move_Å": 1.2, "smallest_ring_found_that_the_gas_passes_through": "our search found none, but can miss a large one", "top_above_the_minima_on_its_two_sides,_at_the_relaxations'_settings_eV": [0.03, 0.01]}}, "cell 2": {"search": "The potential tried 74 windows and relaxed 45 hops among 37 sites, in 17,046 force calls. The path repeats after 11.2 Å. DFT was run at 2 of its 5 tops, and at 7 of rival paths.", "highest_top": {"energy_above_the_free_gas_eV": {"r²SCAN+rVV10": 0.24, "rev-vdW-DF2": 0.27, "PBE0-D3(BJ)": 0.22, "r²SCAN": 0.27}, "r²SCAN+rVV10": {"zero-point_energy_above_the_free_gas's_eV": 0.03, "gas's_wavenumbers_per_cm": [170, 350], "nearest_contacts_Å": "He···H 2.17, He···H 2.22, He···H 2.23, He···H 2.28, He···H 2.46, He···H 2.46", "gas's_Bader_charge": -0.02, "from_its_centre_to_the_untouched_film's_nearest_atom_Å": 1.59, "film's_largest_move_Å": "H 0.92", "film's_strain_energy_eV": 0.13, "film's_bonds_changed": "none", "film's_atoms_within_4_Å_of_that_centre": "H -1.87 0.48 0.99; H -1.12 -0.98 -1.64; H 0.46 1.27 1.78; H 1.29 1.86 0.33; H 2.42 -0.24 0.36; H 0.55 -0.90 -2.22; C -0.31 -1.57 -2.07; O 0.33 -2.60 0.55; C 0.97 2.13 1.34; H 2.74 0.34 -1.28; Si 0.17 -2.99 -1.02; C 3.19 -0.13 -0.40; O -0.51 -1.56 2.80; C -2.75 0.93 1.46; H 1.59 2.63 -1.61; H 1.87 2.31 1.92; Si -0.21 -2.98 2.05; H -2.41 1.62 2.23; H -0.63 -1.93 -3.05; H -3.11 -0.41 -1.94; H -3.29 1.50 0.70; H 3.52 -1.14 -0.69; Si -0.09 3.63 1.39; O -1.17 3.74 0.16"}}, "barrier_to_diffusion_eV": {"r²SCAN+rVV10": 0.26, "rev-vdW-DF2": 0.3, "PBE0-D3(BJ)": 0.25, "r²SCAN": 0.26}, "the_step_across_that_top_in_r²SCAN+rVV10": {"gas's_move_Å": 5.5, "film's_largest_move_Å": 0.7, "smallest_ring_found_that_the_gas_passes_through": "Si₁₂O₁₂", "larger_ring_found_around_the_gas_at_the_top": "Si₁₄O₁₄", "top_above_the_minima_on_its_two_sides,_at_the_relaxations'_settings_eV": [0.16, 0.22]}}, "cell 3": {"search": "The potential tried 74 windows and relaxed 58 hops among 38 sites, in 18,277 force calls. The path repeats after 11.7 Å. DFT was run at 8 of its 8 tops, and at 8 of rival paths.", "highest_top": {"energy_above_the_free_gas_eV": {"r²SCAN+rVV10": 0.18, "rev-vdW-DF2": 0.22, "PBE0-D3(BJ)": 0.19, "r²SCAN": 0.23}, "r²SCAN+rVV10": {"it_is": "a converged saddle", "zero-point_energy_above_the_free_gas's_eV": 0.03, "gas's_wavenumbers_per_cm": [260, 280], "nearest_contacts_Å": "He···H 2.26, He···H 2.29, He···H 2.52, He···O 2.60, He···O 2.72, He···C 2.80", "gas's_Bader_charge": -0.02, "from_its_centre_to_the_untouched_film's_nearest_atom_Å": 1.49, "film's_largest_move_Å": "H 1.67", "film's_strain_energy_eV": 0.12, "film's_bonds_changed": "none", "film's_atoms_within_4_Å_of_that_centre": "H 0.21 -0.19 -2.24; H -2.14 0.36 -0.73; H -0.22 1.50 -2.01; O 2.48 -0.65 0.47; O -1.36 -0.67 2.26; C 0.31 0.81 -2.66; O 1.12 0.17 2.59; O -0.81 1.88 2.11; C -2.92 0.37 0.03; Si -0.43 0.51 2.90; Si 2.15 -0.96 2.04; Si -2.68 -0.91 1.33; H 0.51 -2.75 1.72; H -2.95 1.37 0.48; O -2.52 -2.40 0.68; O 3.03 0.30 -1.89; H -2.13 -0.90 -2.78; Si 3.60 0.17 -0.37; H -0.82 -2.08 -2.96; H -0.18 0.81 -3.63; Si 2.10 1.27 -2.83; C 1.45 -2.63 2.28; H -3.89 0.19 -0.46; H 3.09 2.40 0.56"}}, "barrier_to_diffusion_eV": {"r²SCAN+rVV10": 0.21, "rev-vdW-DF2": 0.27, "PBE0-D3(BJ)": 0.23, "r²SCAN": 0.23}, "the_step_across_that_top_in_r²SCAN+rVV10": {"gas's_move_Å": 4.7, "film's_largest_move_Å": 1.7, "smallest_ring_found_that_the_gas_passes_through": "Si₁₂O₁₂", "top_above_the_minima_on_its_two_sides,_at_the_relaxations'_settings_eV": [0.21, 0.09]}}, "cell 4": {"search": "The potential tried 74 windows and relaxed 37 hops among 40 sites, in 11,683 force calls. The path repeats after 12.4 Å. DFT was run at 3 of its 3 tops, and at 0 of rival paths.", "highest_top": {"energy_above_the_free_gas_eV": {"r²SCAN+rVV10": 0.07, "rev-vdW-DF2": 0.08, "PBE0-D3(BJ)": 0.04, "r²SCAN": 0.11}, "r²SCAN+rVV10": {"it_is": "a converged saddle", "zero-point_energy_above_the_free_gas's_eV": 0.02, "gas's_wavenumbers_per_cm": [100, 250], "nearest_contacts_Å": "He···H 2.23, He···H 2.38, He···H 2.39, He···H 2.45, He···H 2.55, He···C 2.86", "gas's_Bader_charge": -0.01, "from_its_centre_to_the_untouched_film's_nearest_atom_Å": 1.73, "film's_largest_move_Å": "H 0.86", "film's_strain_energy_eV": 0.03, "film's_bonds_changed": "none", "film's_atoms_within_4_Å_of_that_centre": "H -0.53 -2.16 0.07; H 1.16 -0.97 1.83; H 0.74 2.26 -0.23; H -1.03 2.21 -0.21; H 0.17 -0.95 -2.36; C -0.17 2.82 -0.49; C -0.75 -2.98 -0.62; H -0.12 -2.87 -1.50; H 1.64 -0.09 -2.84; C 0.72 -0.56 -3.21; C 1.53 -1.32 2.80; H 0.92 1.63 2.99; H -1.80 -2.89 -0.92; H -0.20 3.74 0.10; O -0.66 1.93 -3.15; H 1.01 -0.77 3.59; H 2.28 -2.67 -1.52; H -1.43 -0.49 3.64; H 1.24 -2.38 2.89; Si -0.26 3.23 -2.27"}}, "barrier_to_diffusion_eV": {"r²SCAN+rVV10": 0.1, "rev-vdW-DF2": 0.12, "PBE0-D3(BJ)": 0.08, "r²SCAN": 0.1}, "the_step_across_that_top_in_r²SCAN+rVV10": {"gas's_move_Å": 4.9, "film's_largest_move_Å": 0.3, "smallest_ring_found_that_the_gas_passes_through": "our search found none, but can miss a large one", "top_above_the_minima_on_its_two_sides,_at_the_relaxations'_settings_eV": [0.09, 0.08]}}, "cell 5": {"search": "The potential tried 74 windows and relaxed 54 hops among 45 sites, in 15,984 force calls. The path repeats after 12.2 Å. DFT was run at 7 of its 8 tops, and at 12 of rival paths.", "highest_top": {"energy_above_the_free_gas_eV": {"r²SCAN+rVV10": 0.19, "rev-vdW-DF2": 0.2, "PBE0-D3(BJ)": 0.19, "r²SCAN": 0.24}, "r²SCAN+rVV10": {"it_is": "a converged saddle", "zero-point_energy_above_the_free_gas's_eV": 0.03, "gas's_wavenumbers_per_cm": [170, 360], "nearest_contacts_Å": "He···H 2.20, He···H 2.28, He···H 2.37, He···H 2.55, He···O 2.59, He···C 2.62", "gas's_Bader_charge": -0.02, "from_its_centre_to_the_untouched_film's_nearest_atom_Å": 1.33, "film's_largest_move_Å": "H 1.15", "film's_strain_energy_eV": 0.09, "film's_bonds_changed": "none", "film's_atoms_within_4_Å_of_that_centre": "H -1.97 -0.88 0.40; H 1.28 -0.24 -1.86; H 1.38 1.43 -1.29; H 0.69 -2.42 -0.40; O -0.16 0.98 2.39; C 1.97 0.57 -1.62; C -1.98 -1.04 1.48; H 2.60 0.23 -0.79; H -1.20 -1.77 1.72; H -0.14 -2.28 -1.96; Si -1.73 0.50 2.47; H -1.11 -0.05 -2.87; H -1.80 2.31 -1.08; H 2.46 1.79 1.05; C 0.43 -2.96 -1.32; H 2.72 0.27 1.92; C 2.59 1.35 2.05; O -2.66 1.70 1.86; Si 1.10 1.76 3.04; H -2.94 -1.49 1.74; H -0.23 -3.79 -1.04; H -3.79 -0.08 -1.25"}}, "barrier_to_diffusion_eV": {"r²SCAN+rVV10": 0.21, "rev-vdW-DF2": 0.25, "PBE0-D3(BJ)": 0.23, "r²SCAN": 0.23}, "the_step_across_that_top_in_r²SCAN+rVV10": {"gas's_move_Å": 3.9, "film's_largest_move_Å": 0.7, "smallest_ring_found_that_the_gas_passes_through": "our search found none, but can miss a large one", "top_above_the_minima_on_its_two_sides,_at_the_relaxations'_settings_eV": [0.17, 0.08]}}}, "run_times": ["r²SCAN+rVV10 relaxation and vibrations of the free gas, in VASP (1 atoms): 45 s on 16 vCPUs (AMD EPYC).", "single points in r²SCAN+rVV10, then rev-vdW-DF2, then r²SCAN, then PBE0-D3(BJ), in VASP, 16 runs (1 to 144 atoms): 185 to 1,687 s each on 16 vCPUs (AMD EPYC, Intel Xeon).", "r²SCAN+rVV10 relaxation of the film alone, in VASP, 9 runs (143 atoms): 229 to 874 s each on 16 vCPUs (AMD EPYC, Intel Xeon).", "the search for sites and paths with the learned potential PET-MAD-S 1.6, 5 runs (144 atoms): 1,668 to 3,984 s each on 16 vCPUs (AMD EPYC).", "r²SCAN+rVV10 relaxation of the gas at a site, in VASP, 20 runs (144 atoms): 153 to 379 s each on 16 vCPUs (AMD EPYC, Intel Xeon).", "r²SCAN+rVV10 search for the saddle at a top, in VASP, 55 runs (144 atoms): 265 to 1,400 s each on 16 vCPUs (AMD EPYC, Intel Xeon).", "r²SCAN+rVV10 relaxations from both sides of the highest top, in VASP, 5 runs (144 atoms): 619 to 1,677 s each on 16 vCPUs (AMD EPYC, Intel Xeon).", "single points in r²SCAN+rVV10, in VASP, 10 runs (143 atoms): 206 to 378 s each on 16 vCPUs (AMD EPYC, Intel Xeon).", "r²SCAN+rVV10 vibrations of the gas in the held film, in VASP, 10 runs (144 atoms): 309 to 591 s each on 16 vCPUs (AMD EPYC, Intel Xeon).", "r²SCAN+rVV10 second search for a saddle, with the electrons converged to 1e-7 eV, in VASP, 2 runs (144 atoms): 431 to 599 s each on 16 vCPUs (Intel Xeon)."]}